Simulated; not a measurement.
{"series": "Wet etching of Ga(NH₂)₂(NH₃)–NHGa(NH₂)₂(NH₃), with 3 further water molecules", "what_changes": "the etchant", "about": "These values are gathered from the members' own records, and the series may have further members that aren't given here. A pair of members is compared in the methods that have both. The methods disagree on it if two put it in opposite orders, each by more than any stated margin, and it's otherwise too close to tell if one is within that margin. Signs are counted likewise. A percentage is null where the mean size is within the margin. Agreement between methods doesn't show that they're right.", "quantities": [{"quantity": "the free-energy barrier at 25 °C, in kJ/mol, as the largest rise from the separate reactants, their complex or an intermediate", "methods_and_checks": ["Each cluster is a free molecule, whose name gives the bond that breaks after a dash, or as atoms 1 and 2 of its SMILES, and one step's rate isn't a film's etch rate. The functionals' values are def2-TZVPD single points by PySCF 2.15.1, in SMD water unless another continuum is named, on B3LYP-D4's structures, which a learned potential proposed, and with B3LYP-D4's vibrations. Any CCSD(T) is Psi4 1.11's DLPNO, with MP2's correction to the basis limit and ωB97M-V's solvation. The separate reactants are the cluster alone, and the etchant with its waters, each at 1 mol/L but for water, which is pure. Every method's barrier is along the path whose top is the lowest found by ωB97M-V, though it may start from a minimum beside that path, and every method's highest free energy is on that same path, which needn't be the lowest by the other methods. These calculations missed their check against measurements. ωB97M-V's barriers are 13 kJ/mol (17%) off on average for molecules in water, and order 49 of 53 clearly different pairs rightly, but its differences are about as far off as the measured ones are large. Against films' etch rates it's 27 kJ/mol (30%) off for Si, Ge and their compounds, and 44 (54%) too low for metals' oxides. It orders only 24 of 35 clear pairs of films rightly, and wrongly makes nitride faster than silica in dilute HF, and Ge slower than Si in H₂O₂.", "A metal starts with at most four neighbours here, fewer than it has in many solids, and so may react far more easily than its film. Its levels include its uptake of water, which is taken to be fast, so they aren't like for like with a nonmetal's. It can take up only the case's own few waters, which it shares with any second metal, so it may still have too few.", {"for": ["HF with H₃O⁺"], "about": "The etchant's parts start together, and the cost of bringing them together from a dilute bath is left out."}], "members": [{"member": "HF", "note": "Binding first. The cluster's form has NH₂(Ga) and NH₂(Ga)(Ga) in place of the named form's NH(Ga)(Ga) and NH₃(Ga), since none was found that is clearly lower by ωB97M-V.", "ωB97M-V": 59.1, "PBE0-D3(BJ)": 70.9, "r²SCAN-D4": 61.3, "LC-ωPBE-D3(BJ)": 70.5, "ωB97M-V in C-PCM": 65.6}, {"member": "F⁻", "note": "Binding first. The cluster's form has NH₂(Ga) and NH₂(Ga)(Ga) in place of the named form's NH(Ga)(Ga) and NH₃(Ga), since none was found that is clearly lower by ωB97M-V.", "ωB97M-V": 51.3, "PBE0-D3(BJ)": 60.1, "r²SCAN-D4": 52.8, "LC-ωPBE-D3(BJ)": 61.1, "ωB97M-V in C-PCM": 53.2}, {"member": "HF₂⁻", "note": "Binding first. The cluster's form has NH₂(Ga) and NH₂(Ga)(Ga) in place of the named form's NH(Ga)(Ga) and NH₃(Ga), since none was found that is clearly lower by ωB97M-V.", "ωB97M-V": 52.5, "PBE0-D3(BJ)": 52.4, "r²SCAN-D4": 53.0, "LC-ωPBE-D3(BJ)": 56.1, "ωB97M-V in C-PCM": 51.4}, {"member": "HF with H₃O⁺", "note": "Binding first. Its zero leaves out the coming together of HF and H₃O⁺ from a dilute bath, whose free energy is +21 kJ/mol by ωB97M-V at 1 mol/L, from three waters round each. The cluster's form has NH₂(Ga) and NH₂(Ga)(Ga) in place of the named form's NH(Ga)(Ga) and NH₃(Ga), since none was found that is clearly lower by ωB97M-V.", "ωB97M-V": 67.0, "PBE0-D3(BJ)": 65.5, "r²SCAN-D4": 68.1, "LC-ωPBE-D3(BJ)": 68.2, "ωB97M-V in C-PCM": 69.8}, {"member": "H₃PO₄", "note": "Binding first. The cluster's form has NH₂(Ga) and NH₂(Ga)(Ga) in place of the named form's NH(Ga)(Ga) and NH₃(Ga), since none was found that is clearly lower by ωB97M-V.", "ωB97M-V": 42.0, "PBE0-D3(BJ)": 39.3, "r²SCAN-D4": 42.3, "LC-ωPBE-D3(BJ)": 41.6, "ωB97M-V in C-PCM": 38.7}, {"member": "H₂O₂, keeping its O–O bond", "note": "Binding first. The cluster's form has NH₂(Ga) and NH₂(Ga)(Ga) in place of the named form's NH(Ga)(Ga) and NH₃(Ga), since none was found that is clearly lower by ωB97M-V.", "ωB97M-V": 45.0, "PBE0-D3(BJ)": 39.8, "r²SCAN-D4": 44.9, "LC-ωPBE-D3(BJ)": 42.6, "ωB97M-V in C-PCM": 38.7}], "agreement": {"margin": 4.0, "all methods": {"on_each_member's_sign": {"agree": 6, "disagree": 0}, "on_each_pair's_order": {"agree": 12, "disagree": 1, "too_close_to_tell": 2}}, "PBE0-D3(BJ) against ωB97M-V": {"on_each_member's_sign": {"agree": 6, "disagree": 0}, "on_each_pair's_order": {"agree": 12, "disagree": 1, "too_close_to_tell": 2}, "mean_difference": 1.85, "mean_absolute_difference_as_percent_of_the_mean_size": 9.5, "mean_absolute_difference_in_changes_between_members_as_percent_of_their_mean_size": 71.8}, "r²SCAN-D4 against ωB97M-V": {"on_each_member's_sign": {"agree": 6, "disagree": 0}, "on_each_pair's_order": {"agree": 13, "disagree": 0, "too_close_to_tell": 2}, "mean_difference": 0.917, "mean_absolute_difference_as_percent_of_the_mean_size": 1.8, "mean_absolute_difference_in_changes_between_members_as_percent_of_their_mean_size": 9.3}, "LC-ωPBE-D3(BJ) against ωB97M-V": {"on_each_member's_sign": {"agree": 6, "disagree": 0}, "on_each_pair's_order": {"agree": 12, "disagree": 0, "too_close_to_tell": 3}, "mean_difference": 3.87, "mean_absolute_difference_as_percent_of_the_mean_size": 9.1, "mean_absolute_difference_in_changes_between_members_as_percent_of_their_mean_size": 60.5}, "ωB97M-V in C-PCM against ωB97M-V": {"on_each_member's_sign": {"agree": 6, "disagree": 0}, "on_each_pair's_order": {"agree": 13, "disagree": 0, "too_close_to_tell": 2}, "mean_difference": 0.0833, "mean_absolute_difference_as_percent_of_the_mean_size": 6.9, "mean_absolute_difference_in_changes_between_members_as_percent_of_their_mean_size": 50.6}}}, {"quantity": "the path's highest free energy above the separate reactants at 25 °C, in kJ/mol", "methods_and_checks": ["Each cluster is a free molecule, whose name gives the bond that breaks after a dash, or as atoms 1 and 2 of its SMILES, and one step's rate isn't a film's etch rate. The functionals' values are def2-TZVPD single points by PySCF 2.15.1, in SMD water unless another continuum is named, on B3LYP-D4's structures, which a learned potential proposed, and with B3LYP-D4's vibrations. Any CCSD(T) is Psi4 1.11's DLPNO, with MP2's correction to the basis limit and ωB97M-V's solvation. The separate reactants are the cluster alone, and the etchant with its waters, each at 1 mol/L but for water, which is pure. Every method's barrier is along the path whose top is the lowest found by ωB97M-V, though it may start from a minimum beside that path, and every method's highest free energy is on that same path, which needn't be the lowest by the other methods. These calculations missed their check against measurements. ωB97M-V's barriers are 13 kJ/mol (17%) off on average for molecules in water, and order 49 of 53 clearly different pairs rightly, but its differences are about as far off as the measured ones are large. Against films' etch rates it's 27 kJ/mol (30%) off for Si, Ge and their compounds, and 44 (54%) too low for metals' oxides. It orders only 24 of 35 clear pairs of films rightly, and wrongly makes nitride faster than silica in dilute HF, and Ge slower than Si in H₂O₂.", "A metal starts with at most four neighbours here, fewer than it has in many solids, and so may react far more easily than its film. Its levels include its uptake of water, which is taken to be fast, so they aren't like for like with a nonmetal's. It can take up only the case's own few waters, which it shares with any second metal, so it may still have too few.", {"for": ["HF with H₃O⁺"], "about": "The etchant's parts start together, and the cost of bringing them together from a dilute bath is left out."}], "members": [{"member": "HF", "ωB97M-V": -113.0, "PBE0-D3(BJ)": -86.8, "r²SCAN-D4": -119.5, "LC-ωPBE-D3(BJ)": -97.0, "ωB97M-V in C-PCM": -84.0}, {"member": "F⁻", "ωB97M-V": 10.6, "PBE0-D3(BJ)": 27.1, "r²SCAN-D4": 1.1, "LC-ωPBE-D3(BJ)": 29.4, "ωB97M-V in C-PCM": 29.2}, {"member": "HF₂⁻", "ωB97M-V": -56.5, "PBE0-D3(BJ)": -41.7, "r²SCAN-D4": -69.5, "LC-ωPBE-D3(BJ)": -43.9, "ωB97M-V in C-PCM": -33.1}, {"member": "HF with H₃O⁺", "ωB97M-V": -270.4, "PBE0-D3(BJ)": -244.7, "r²SCAN-D4": -274.1, "LC-ωPBE-D3(BJ)": -259.7, "ωB97M-V in C-PCM": -259.9}, {"member": "H₃PO₄", "ωB97M-V": -235.2, "PBE0-D3(BJ)": -223.7, "r²SCAN-D4": -248.6, "LC-ωPBE-D3(BJ)": -236.2, "ωB97M-V in C-PCM": -195.1}, {"member": "H₂O₂, keeping its O–O bond", "ωB97M-V": -87.2, "PBE0-D3(BJ)": -79.7, "r²SCAN-D4": -107.9, "LC-ωPBE-D3(BJ)": -81.6, "ωB97M-V in C-PCM": -61.1}], "agreement": {"margin": 4.0, "all methods": {"on_each_member's_sign": {"agree": 5, "disagree": 0, "too_close_to_tell": 1}, "on_each_pair's_order": {"agree": 15, "disagree": 0}}, "PBE0-D3(BJ) against ωB97M-V": {"on_each_member's_sign": {"agree": 6, "disagree": 0}, "on_each_pair's_order": {"agree": 15, "disagree": 0}, "mean_difference": 17.0, "mean_absolute_difference_as_percent_of_the_mean_size": 13.2, "mean_absolute_difference_in_changes_between_members_as_percent_of_their_mean_size": 7.0}, "r²SCAN-D4 against ωB97M-V": {"on_each_member's_sign": {"agree": 5, "disagree": 0, "too_close_to_tell": 1}, "on_each_pair's_order": {"agree": 15, "disagree": 0}, "mean_difference": -11.1, "mean_absolute_difference_as_percent_of_the_mean_size": 8.6, "mean_absolute_difference_in_changes_between_members_as_percent_of_their_mean_size": 5.6}, "LC-ωPBE-D3(BJ) against ωB97M-V": {"on_each_member's_sign": {"agree": 6, "disagree": 0}, "on_each_pair's_order": {"agree": 15, "disagree": 0}, "mean_difference": 10.4, "mean_absolute_difference_as_percent_of_the_mean_size": 8.4, "mean_absolute_difference_in_changes_between_members_as_percent_of_their_mean_size": 6.7}, "ωB97M-V in C-PCM against ωB97M-V": {"on_each_member's_sign": {"agree": 6, "disagree": 0}, "on_each_pair's_order": {"agree": 15, "disagree": 0}, "mean_difference": 24.6, "mean_absolute_difference_as_percent_of_the_mean_size": 19.1, "mean_absolute_difference_in_changes_between_members_as_percent_of_their_mean_size": 9.2}}}, {"quantity": "the free energy of the whole reaction with the neutral reagent, between separate molecules with no explicit water at 25 °C, in kJ/mol", "methods_and_checks": ["Each cluster is a free molecule, whose name gives the bond that breaks after a dash, or as atoms 1 and 2 of its SMILES, and one step's rate isn't a film's etch rate. The functionals' values are def2-TZVPD single points by PySCF 2.15.1, in SMD water unless another continuum is named, on B3LYP-D4's structures, which a learned potential proposed, and with B3LYP-D4's vibrations. Any CCSD(T) is Psi4 1.11's DLPNO, with MP2's correction to the basis limit and ωB97M-V's solvation. The separate reactants are the cluster alone, and the etchant with its waters, each at 1 mol/L but for water, which is pure.", "Against eight measured equilibria, ωB97M-V's net reactions are 28 kJ/mol (109%) too favourable for the four in which HF replaces a borate's OH, and 6 (47%) off on average for the rest.", {"for": ["HF"], "about": "Against the NBS tables (Wagman et al., J. Phys. Chem. Ref. Data 11, Suppl. 2, 1982), ωB97M-V in SMD hydrates a lone HF 14 kJ/mol (43%) too weakly, and a water 4 kJ/mol (16%) too strongly, which by itself makes the side with HF too high."}], "members": [{"member": "HF", "note": "The form of [NH2][Ga]([NH2])(<-[NH3])[NH][Ga]([NH2])([NH2])<-[NH3] that is used has NH₂(Ga) and NH₂(Ga)(Ga) in place of the named form's NH(Ga)(Ga) and NH₃(Ga), since none was found that is clearly lower by ωB97M-V.", "ωB97M-V": -75.5, "PBE0-D3(BJ)": -66.3, "r²SCAN-D4": -74.8, "LC-ωPBE-D3(BJ)": -71.4, "CCSD(T)": -70.9, "ωB97M-V in C-PCM": -75.9}, {"member": "H₃PO₄", "note": "The form of [NH2][Ga]([NH2])(<-[NH3])[NH][Ga]([NH2])([NH2])<-[NH3] that is used has NH₂(Ga) and NH₂(Ga)(Ga) in place of the named form's NH(Ga)(Ga) and NH₃(Ga), since none was found that is clearly lower by ωB97M-V. The form of [NH2][Ga]([NH2])(<-[NH3])[O]P(=O)(O)O that is used has NH₃(Ga) and O(P) in place of the named form's NH₂(Ga) and OH(P), since none was found that is clearly lower by ωB97M-V.", "ωB97M-V": -130.7, "PBE0-D3(BJ)": -127.7, "r²SCAN-D4": -130.7, "LC-ωPBE-D3(BJ)": -133.7, "CCSD(T)": -128.7, "ωB97M-V in C-PCM": -111.4}, {"member": "HCl", "note": "The form of [NH2][Ga]([NH2])(<-[NH3])[NH][Ga]([NH2])([NH2])<-[NH3] that is used has NH₂(Ga) and NH₂(Ga)(Ga) in place of the named form's NH(Ga)(Ga) and NH₃(Ga), since none was found that is clearly lower by ωB97M-V.", "ωB97M-V": -101.1, "PBE0-D3(BJ)": -97.5, "r²SCAN-D4": -99.0, "LC-ωPBE-D3(BJ)": -94.8, "CCSD(T)": -99.5, "ωB97M-V in C-PCM": -101.6}, {"member": "H₂O₂, keeping its O–O bond", "note": "The form of [NH2][Ga]([NH2])(<-[NH3])[NH][Ga]([NH2])([NH2])<-[NH3] that is used has NH₂(Ga) and NH₂(Ga)(Ga) in place of the named form's NH(Ga)(Ga) and NH₃(Ga), since none was found that is clearly lower by ωB97M-V.", "ωB97M-V": -18.2, "PBE0-D3(BJ)": -12.7, "r²SCAN-D4": -21.7, "LC-ωPBE-D3(BJ)": -13.1, "CCSD(T)": -20.3, "ωB97M-V in C-PCM": -12.6}], "agreement": {"margin": 4.0, "all methods": {"on_each_member's_sign": {"agree": 4, "disagree": 0}, "on_each_pair's_order": {"agree": 6, "disagree": 0}}, "PBE0-D3(BJ) against ωB97M-V": {"on_each_member's_sign": {"agree": 4, "disagree": 0}, "on_each_pair's_order": {"agree": 6, "disagree": 0}, "mean_difference": 5.32, "mean_absolute_difference_as_percent_of_the_mean_size": 6.5, "mean_absolute_difference_in_changes_between_members_as_percent_of_their_mean_size": 5.6}, "r²SCAN-D4 against ωB97M-V": {"on_each_member's_sign": {"agree": 4, "disagree": 0}, "on_each_pair's_order": {"agree": 6, "disagree": 0}, "mean_difference": -0.175, "mean_absolute_difference_as_percent_of_the_mean_size": 1.9, "mean_absolute_difference_in_changes_between_members_as_percent_of_their_mean_size": 4.8}, "LC-ωPBE-D3(BJ) against ωB97M-V": {"on_each_member's_sign": {"agree": 4, "disagree": 0}, "on_each_pair's_order": {"agree": 6, "disagree": 0}, "mean_difference": 3.12, "mean_absolute_difference_as_percent_of_the_mean_size": 5.7, "mean_absolute_difference_in_changes_between_members_as_percent_of_their_mean_size": 8.0}, "CCSD(T) against ωB97M-V": {"on_each_member's_sign": {"agree": 4, "disagree": 0}, "on_each_pair's_order": {"agree": 6, "disagree": 0}, "mean_difference": 1.52, "mean_absolute_difference_as_percent_of_the_mean_size": 3.2, "mean_absolute_difference_in_changes_between_members_as_percent_of_their_mean_size": 5.6}, "ωB97M-V in C-PCM against ωB97M-V": {"on_each_member's_sign": {"agree": 4, "disagree": 0}, "on_each_pair's_order": {"agree": 6, "disagree": 0}, "mean_difference": 6.0, "mean_absolute_difference_as_percent_of_the_mean_size": 7.9, "mean_absolute_difference_in_changes_between_members_as_percent_of_their_mean_size": 18.0}}}]}